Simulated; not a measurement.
{"formula": "Mg2InSn2", "space_group": "Cmmm", "property": "Mössbauer parameters", "of": {"nucleus": "119Sn"}, "method": {"name": "r²SCAN", "program": "dft", "known_error": "In our tests its isomer shifts missed 27 measured ones by 0.12 mm/s on average, and its splittings were typically a quarter off, and too large for tin(II)."}, "notes": ["The parameters are for atoms at rest. Velocities are for the γ ray of 23.87 keV. The splitting has the sign of eQVzz, for the excited level's tabulated quadrupole moment Q of −132 mb (Stone, IAEA, INDC(NDS)-0833, 2021).", "The isomer shift is against CaSnO₃ or SnO₂, from the density at the nucleus by a straight line that is fitted to the measured shifts of 27 sites. How well it ranks similar crystals hasn't been tested.", "Spin–orbit coupling is left out, which can move the gradients at and beside In and Sn. In our tests it moved some heavy elements' by next to nothing, and Bi's in Bi₂Se₃ by over half.", "The remaining notes are on the crystal's structure and ground state.", "r²SCAN puts grey tin, the reference for Sn, about 0.1 eV per atom too far below white tin, the metal (against the real difference in Mehl et al., arXiv:2010.07168). So a metal's formation energy can be about 0.1 eV too high for each Sn atom, as our fit to measured intermetallics also finds, with a wide scatter. That changes its energy above the hull only where elemental Sn is a competing phase."], "structure": {"cell": {"a": 4.453, "b": 13.355, "c": 4.315}, "sites": [["Mg", "4i", 0, 0.3382, 0], ["In", "2c", 0.5, 0, 0.5], ["Sn", "4j", 0, 0.1617, 0.5]], "relaxed_in": "r²SCAN", "starting_structure": "a calculated one from the Alexandria database"}, "values": {"sites": {"Sn": {"isomer_shift_mm_per_s": 2.37, "quadrupole_splitting_mm_per_s": 0.66, "Vzz_1e21_V_per_m2": -7.37, "asymmetry": 0.7, "Vzz_axis": "along c"}}}, "ground_state": {"method": "r²SCAN", "program": "dft", "energy_above_hull_meV_per_atom": 121, "magnetic_order": "none"}, "notes_on_the_results": {"notes": ["By Löwdin's projections, Sn's valence shell holds 1.63 s and 3.17 p electrons, of which the p orbital along the axis of Vzz holds 1.25 electrons, and the two across it 0.96 each on average. These counts move charge from anions to cations, so they compare only between sites with like neighbours, and to about 0.03 electron. In our tests such counts followed large changes of a gradient, but not always those of about 10%. In a few test crystals an s electron was worth about +3.6 mm/s of shift, and a p electron −0.4.", "The remaining notes are on the crystal's structure and ground state.", "Another structure of this formula, one from Alexandria in space group P4/mbm, lies 33 meV per atom below the crystal."]}, "run_times": {"this_property": ["r²SCAN single point with electric field gradients (5 atoms, 3,024 k-points): 17 s on 16 vCPUs (Intel Xeon).", "r²SCAN single point with electric field gradients (5 atoms, 1,536 k-points): 26 s on 4 vCPUs (Intel Xeon).", "r²SCAN single point (5 atoms, 672 k-points): 22 s on 4 vCPUs (Intel Xeon).", "Together these used 7.7 vCPU-minutes."]}}